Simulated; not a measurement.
{"formula": "TiCo2B4", "space_group": "Immm", "property": "surface energy and work function", "of": {"face": "(0 1 1)", "terminations": ["Co, with B at 0.49 Å beneath it as cut", "Ti, with Co at 0.55 Å beneath it as cut"]}, "method": {"name": "r²SCAN on a slab", "program": "dft", "known_error": "In our r²SCAN tests, work functions were 0.2 eV too low on average and up to 0.7 (37 faces of 16 crystals), and five elements' mean surface energies within 21% of measurement; compounds' are untested."}, "notes": ["The slab has no spin, so any moment that Co would take up at the face is left out.", "The surface stress is rough: in our test on one face of a metal, it went from 0.8 to 1.9 N/m with the mesh and the thickness.", "The cut breaks 31.8 Co–B (2.06 to 2.18 Å), 31.8 Ti–B (2.32 to 2.40 Å), 10.6 Co–Co (2.66 Å), 10.6 Ti–Co (2.72 Å) and 5.3 Ti–Ti (3.07 Å) bonds per nm², for the two new faces together.", "The slab's two sides differ, so its energy and stress are their means, and any pair of numbers is in the order of the terminations.", "The slab is bare and stoichiometric. A learned potential (PET-OMat) chose its cut and starting positions, from which r²SCAN relaxed it, with its middle held. A reconstruction may have been missed, and no other thickness was tried.", "The remaining notes are on the crystal's structure and ground state.", "r²SCAN puts the magnetic metals Cr, Fe and Co too low in energy beside many of their compounds, so one that has been made can seem unstable, most of all where that element is among its competing phases."], "values": {"mean_surface_energy_J_per_m2": 3.73, "work_function_eV": [4.8, 3.54], "mean_tensile_surface_stress_averaged_over_directions_N_per_m": 1.3, "outer_atoms_move_out_from_slab_middle_A": [{"Co": -0.2}, {"Ti": -0.1}]}, "structure": {"cell": {"a": 2.987, "b": 3.069, "c": 12.247}, "sites": [["Ti", "2a", 0, 0, 0], ["Co", "4j", 0.5, 0, 0.1857], ["B", "4i", 0, 0, 0.4267], ["B", "4j", 0.5, 0, 0.3497]], "relaxed_in": "r²SCAN", "starting_structure": "a calculated one from the Alexandria database", "slab": {"atoms": 28, "thickness_A": 11.9, "surface_cell": {"a": 2.99, "b": 6.49, "gamma": 76.7}}}, "ground_state": {"method": "r²SCAN", "program": "dft", "energy_above_hull_meV_per_atom": 60, "magnetic_order": "none"}, "notes_on_the_results": {"notes": ["Another cut of this face gives 3.76 J/m²."]}, "run_times": {"this_property": ["The learned potential PET-OMat, first guess at the structure, which DFT may not use (7 atoms): 8 s on 4 vCPUs (Intel Xeon).", "The learned potential PET-OMat, screening and relaxations of candidate slabs, 4 runs (at most 112 atoms): from 42 s (1 face) to 2.2 min (13 faces) on 16 vCPUs, summing to 4.8 min.", "r²SCAN relaxation in a fixed cell, 5 runs (cell with vacuum): from 48 s (21 atoms, 156 k-points, 5 steps) to 96 s (56 atoms, 39 k-points, 5 steps) on 16 vCPUs (Intel Xeon), summing to 5.6 min.", "r²SCAN single point, 9 runs: from 19 s (14 atoms, 2,090 k-points) to 86 s (28 atoms, 171 k-points, cell with vacuum) on 16 vCPUs (Intel Xeon), summing to 6.7 min.", "r²SCAN single point (7 atoms, 3,762 k-points): 71 s on 4 vCPUs (Intel Xeon 6975P-C).", "Together these used 4.6 vCPU-hours.", "These runs were for 5 cuts of its faces together."]}}